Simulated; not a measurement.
{"formula": "ZrPdZn", "space_group": "P6_3/mmc", "property": "relaxed structure and formation energy", "method": {"name": "r²SCAN", "program": "dft", "known_error": "On alloys and other crystals with few anions or none in our tests, it missed measured formation enthalpies by 0.05 eV per atom and volumes by 1.5% on average. Its competing phases and elements may have used any of our builds. Put on one zero, their energies agreed within 0.13 meV per atom in nine of ten, but about one magnetic run in fifty ended in another state."}, "notes": ["A learned potential took the relaxation's first steps, and DFT finished it. No distortion of lower symmetry was looked for, except any that an order of spins or orbitals brings, so the crystal may be unstable against one.", "The hull is built from a list of measured and predicted phases of these elements, in the same method. Most of those were relaxed by a learned potential and then loosely by DFT, which in a few left the potential's cell as it was.", "In our tests the cohesive energies of 22 transition metals missed by 0.4 eV per atom on average, and a compound carries its elements' errors in proportion.", "The states at the Fermi level are averaged over about 0.1 eV.", "The formation energy is relative to ω-Zr (lower in r²SCAN than its usual form), fcc Pd (ferromagnetic in r²SCAN, unlike the real metal; the moments lower that metal by about 10 meV per Pd atom) and hcp Zn."], "values": {"formation_energy_eV_per_atom": -0.598, "energy_above_hull_meV_per_atom": 0, "cohesive_energy_eV_per_atom": 4.35, "band_gap_eV": 0.0, "states_at_fermi_level_per_eV_per_atom": 0.64, "unenhanced_sommerfeld_coefficient_mJ_per_K2_per_mol_of_atoms": 1.51, "density_g_per_cm3": 8.76, "volume_Å3_per_atom": 16.62, "magnetic_order": "none", "dimensions_of_bonding": 3, "is_polar": false, "nearest_neighbours_Å": {"Pd–Zn": 2.61, "Zr–Zr": 2.81}, "neighbours": {"Zr": "2 Zr at 2.81 Å, 6 Pd at 2.97 Å and 6 Zn at 2.97 Å", "Pd": "5 Zn (3 at 2.61 and 2 at 2.81 Å) and 6 Zr at 2.97 Å", "Zn": "5 Pd (3 at 2.61 and 2 at 2.81 Å) and 6 Zr at 2.97 Å"}, "shortest_distances_of_other_pairs_Å": {"Pd–Pd": 3.84, "Zn–Zn": 3.84}, "lowest_mixture_of_other_formulas": [{"formula": "Zr2Pd3Zn", "space_group": "P4mm", "share_of_atoms": 0.667, "formation_energy_eV_per_atom": -0.705, "structure_is_from": "OQMD"}, {"formula": "ZrZn2", "space_group": "Fd-3m", "share_of_atoms": 0.333, "formation_energy_eV_per_atom": -0.374, "structure_is_from": "the Materials Project"}], "energy_above_that_mixture_meV_per_atom": -3}, "structure": {"cell": {"a": 4.527, "c": 5.621}, "sites": [["Zr", "2a", 0, 0, 0], ["Pd", "2c", "1/3", "2/3", 0.25], ["Zn", "2d", "1/3", "2/3", 0.75]], "relaxed_in": "r²SCAN", "before_relaxation": {"source": "a calculated one from the Alexandria database", "space_group": "P6_3/mmc", "cell": {"a": 4.55, "c": 5.719}, "sites": [["Zr", "2a", 0, 0, 0], ["Pd", "2c", "1/3", "2/3", 0.25], ["Zn", "2d", "1/3", "2/3", 0.75]]}}, "notes_on_the_results": {"notes": ["Another structure of this formula, one from our own calculations in space group P-62m, lies 2 meV per atom below the crystal, which counts as a tie, and its volume is about 3% larger.", "The relaxed crystal is itself among the listed phases, one from Alexandria.", "No lower state came from starting with parallel or opposed spins."]}, "run_times": {"relaxation_and_ground_state": ["The learned potential PET-MAD, first guess at the structure, which DFT may not use (6 atoms): 15 s on 4 vCPUs (AMD EPYC).", "r²SCAN single point, 11 runs: from 4 s (6 atoms, 8×8×8 k-mesh, light settings) to 2.0 min (12 atoms, 256 k-points, spin-polarised, light settings) on 4 vCPUs, summing to 3.6 min.", "r²SCAN single point (12 atoms, 224 k-points, spin-polarised, light settings): 7 s on 16 vCPUs (AMD EPYC).", "r²SCAN relaxation (6 atoms, 567 k-points, 6 steps): 8 s on 4 vCPUs (AMD EPYC 9R45).", "r²SCAN single point with band energies (6 atoms, 567 k-points, bands at 201 k-points): 31 s on 4 vCPUs (AMD EPYC 7R43).", "Together these used 20 vCPU-minutes."]}}